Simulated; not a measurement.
{"formula": "K3VO2(SO4)2", "space_group": "P2_1", "property": "effective masses", "method": {"name": "r²SCAN without spin–orbit coupling or phonons, as the bare bands' conductivity masses, averaged over each edge's carriers at 300 K", "program": "The DFT code and BoltzTraP2 26.3.1"}, "notes": ["A carrier's mass is the harmonic mean over directions.", "The distance to the next band is the least at one k-point, among the states within 0.1 eV of the edge.", "A density-of-states mass gives the effective density of states at 300 K, and can lie under the conductivity mass where a band isn't parabolic.", "Values are capped at 50 mₑ. A heavier mass is only rough, and the interpolation's noise can make it far too light.", "Coordinates of k are in the reciprocal axes of the conventional cell.", "The remaining notes are on the crystal's structure and ground state.", "In a chromate or an alkali metal's vanadate, the gap in r²SCAN can be too wide, as four were by 15 to 23% in our tests."], "caution": "Some of these results are doubtful; see the notes after them.", "structure": {"cell": {"a": 7.369, "b": 7.23, "c": 10.007, "beta": 104.27}, "sites": [["K", "2a", 0.0128, 0, 0.2333], ["K", "2a", 0.2856, 0.5651, 0.4508], ["K", "2a", 0.4157, 0.2628, 0.0901], ["V", "2a", 0.2497, -0.0112, 0.6462], ["S", "2a", 0.0525, 0.9662, 0.8452], ["S", "2a", 0.4642, 0.2995, 0.7537], ["O", "2a", 0.0572, 0.1334, 0.7586], ["O", "2a", 0.0788, 0.9517, 0.5121], ["O", "2a", 0.1198, 0.0033, 0.9912], ["O", "2a", 0.1294, 0.3751, 0.1923], ["O", "2a", 0.1938, 0.8403, 0.7964], ["O", "2a", 0.3268, 0.2379, 0.6162], ["O", "2a", 0.3611, 0.8499, 0.2794], ["O", "2a", 0.3783, 0.4535, 0.81], ["O", "2a", 0.4224, 0.8598, 0.6267], ["O", "2a", 0.4768, 0.1321, 0.8406]], "relaxed_in": "r²SCAN", "starting_structure": "a calculated one from the Materials Project"}, "values": {"electron_mass_mₑ": "over 50", "electron_masses_by_direction_mₑ": {"along a": "over 50", "along b": "over 50", "normal to the ab plane": "over 50"}, "electron_density_of_states_mass_mₑ": 36, "effective_density_of_conduction_states_at_300_K_per_cm3": 5.4e+21, "conduction_bottom_at": "zone-boundary point k = (0, 0.5, 0.5)", "distance_to_the_next_conduction_band_eV": 0.0, "hole_mass_mₑ": "over 50", "hole_masses_by_direction_mₑ": {"along b": "over 50", "at 11° from [10−1]": "over 50", "at 7° from [101]": "over 50"}, "hole_density_of_states_mass_mₑ": 28, "effective_density_of_valence_states_at_300_K_per_cm3": 3.6e+21, "valence_top_at": "zone-boundary point k = (0.5, 0, −0.5)", "distance_to_the_next_valence_band_eV": 0.0}, "ground_state": {"method": "r²SCAN", "program": "dft", "energy_above_hull_meV_per_atom": 7, "magnetic_order": "none"}, "notes_on_the_results": {"notes": ["The conduction band comes within 0.02 eV of its bottom at the zone-boundary point k = (0.5, 0, −0.5) too.", "Electrons, whose edge lies at the zone-boundary point k = (0, 0.5, 0.5): 160 mₑ along a, 340 along b and 4600 normal to the ab plane, with a harmonic mean of 320. Their band comes within 0.02 eV of that edge at the zone-boundary point k = (0.5, 0, −0.5), where the gap counts as direct. Their density-of-states mass, with all bands and valleys, is 35.9 mₑ. Two bands meet at the edge.", "Holes, whose edge lies at the zone-boundary point k = (0.5, 0, −0.5): 130 mₑ along b, 220 at 11° from [10−1] and 640 at 7° from [101], with a harmonic mean of 220. Their density-of-states mass, with all bands and valleys, is 27.6 mₑ. At the edge's own wavevector, the next band lies 0.03 eV lower. Among the states within 0.1 eV of the edge, that vertical distance falls to zero.", "HSE06 puts the conduction bottom at Γ, so the electrons' masses may differ from these.", "HSE06 puts the valence top at Γ, so the holes' masses may differ from these.", "A check of the slopes at some points suggests that the interpolation makes the holes about 13% too heavy."], "on_the_method": {"known_error": "We have no test on bands as narrow as its electrons' and holes', whose masses depend strongly on the functional, and whose real carriers often hop as small polarons."}}, "run_times": {"this_property": ["r²SCAN single point with band energies, 4 runs (32 atoms, 24 k-points): from 24 s (bands at 36 k-points) to 1.7 min (bands at 320 k-points) on 16 vCPUs (AMD EPYC), summing to 4.2 min.", "r²SCAN single point with band energies (32 atoms, 24 k-points, bands at 1 k-point): 40 s on 4 vCPUs (AMD EPYC).", "BoltzTraP2, band interpolation and Boltzmann transport (32 atoms, 16 bands, 33 irreducible k-points): 4 s on 4 vCPUs (AMD EPYC).", "Together these used 69 vCPU-minutes."]}}